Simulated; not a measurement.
{"formula": "BaMn(PO4)2", "space_group": "P-3", "property": "effective masses", "method": {"name": "r²SCAN+U without spin–orbit coupling or phonons, as the bare bands' conductivity masses, averaged over each edge's carriers at 300 K", "program": "The DFT code and BoltzTraP2 26.3.1"}, "notes": ["A carrier's mass is the harmonic mean over directions.", "The distance to the next band is the least at one k-point, among the states within 0.1 eV of the edge.", "A density-of-states mass is that of one band with both spins which would hold as many carriers.", "The moments are held in their order, which a real crystal may have lost at 300 K. Another order, even of nearly the same energy, can halve or double a heavy mass.", "These masses can depend strongly on the U, and with the same U two codes differed by a quarter in one of our tests. Real carriers in such a crystal may hop as small polarons, which are left out.", "Coordinates of k are in the reciprocal axes of the conventional cell.", "The remaining notes are on the crystal's structure and ground state.", "In our tests on oxides, the gap in r²SCAN with a U missed measured ones by 0.5 eV on average, and was about as often too wide as too narrow.", "r²SCAN+U can choose the wrong magnetic order, or give one to a crystal that really has none."], "caution": "Some of these results are doubtful; see the notes after them.", "structure": {"cell": {"a": 4.796, "c": 7.639}, "sites": [["Ba", "1a", 0, 0, 0], ["Mn", "1b", 0, 0, 0.5], ["P", "2d", "1/3", "2/3", 0.29], ["O", "2d", "1/3", "2/3", 0.0912], ["O", "6g", 0.0548, 0.3375, 0.3515]], "relaxed_in": "r²SCAN+U (U = 1.7 eV on Mn)", "starting_structure": "a calculated one from the Alexandria database"}, "values": {"electron_mass_mₑ": 26, "electron_masses_by_direction_mₑ": {"in the ab plane": 21, "along c": 46}, "electron_density_of_states_mass_mₑ": 23, "effective_density_of_conduction_states_at_300_K_per_cm3": 2.8e+21, "conduction_bottom_at": "near k = (0.29, −0.07, 0.3)", "distance_to_the_next_conduction_band_of_its_spin_eV": 0.0, "distance_to_the_conduction_bottom_of_the_other_spin_eV": 0.72, "hole_mass_mₑ": 3.9, "hole_masses_by_direction_mₑ": {"in the ab plane": 3.9, "along c": 4.0}, "hole_density_of_states_mass_mₑ": 5.1, "effective_density_of_valence_states_at_300_K_per_cm3": 2.9e+20, "valence_top_at": "A", "distance_to_the_next_valence_band_of_its_spin_eV": 0.0, "distance_to_the_valence_top_of_the_other_spin_eV": 0.07}, "ground_state": {"method": "r²SCAN+U", "program": "dft", "energy_above_hull_meV_per_atom": 0, "magnetic_order": "ferromagnetic", "kind_of_order_is_decided_in_this_method": false}, "notes_on_the_results": {"notes": ["Two bands of one spin meet at the valence top.", "The remaining notes are on the crystal's structure and ground state.", "The magnetic order is undecided, since the lowest states are too close to rank with confidence.", "The gap depends on the order: in r²SCAN+U and on the same k-points, another state, with opposed spins and no net moment, has a gap that is 0.06 eV wider."], "on_the_method": {"known_error": "We have no test on magnets or on bands as narrow as its electrons' and holes', whose masses depend strongly on the functional and the U, and whose real carriers often hop as small polarons."}}, "run_times": {"this_property": ["r²SCAN+U single point with band energies, 6 runs (12 atoms, 288 k-points, spin-polarised): from 9 s (bands at 1 k-point) to 28 s (bands at 320 k-points) on 16 vCPUs (AMD EPYC), summing to 2.1 min.", "BoltzTraP2, band interpolation and Boltzmann transport (12 atoms, 11 bands, 582 irreducible k-points): 13 s on 4 vCPUs (AMD EPYC).", "Together these used 34 vCPU-minutes."]}}